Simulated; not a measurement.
{"formula": "Pt2Ag3Au", "space_group": "P-3m1", "property": "relaxed structure and formation energy", "method": {"name": "r²SCAN", "program": "dft", "known_error": "On alloys and other crystals with few anions or none in our tests, it missed measured formation enthalpies by 0.05 eV per atom and volumes by 1.5% on average. Its competing phases and elements may have used any of our builds. Put on one zero, their energies agreed within 0.13 meV per atom in nine of ten, but about one magnetic run in fifty ended in another state."}, "notes": ["A learned potential took the relaxation's first steps, and DFT finished it. No distortion of lower symmetry was looked for, except any that an order of spins or orbitals brings, so the crystal may be unstable against one.", "The values with spin–orbit coupling rest on a further run, with no atom moved. All the others leave it out.", "The hull is built from a list of measured and predicted phases of these elements, in the same method. Most of those were relaxed by a learned potential and then loosely by DFT, which in a few left the potential's cell as it was.", "In our tests the cohesive energies of 22 transition metals missed by 0.4 eV per atom on average, and a compound carries its elements' errors in proportion.", "The states at the Fermi level are averaged over about 0.1 eV.", "A label such as Pt1 counts that element's sites, in the structure's order.", "The formation energy is relative to fcc Pt, fcc Ag and fcc Au.", "Our list of phases has no other structure of this formula, so none was compared."], "structure": {"cell": {"a": 5.652, "c": 7.115}, "sites": [["Pt", "1a", 0, 0, 0], ["Pt", "3e", 0.5, 0, 0], ["Ag", "6i", 0.1668, 0.8332, 0.3327], ["Au", "2d", "1/3", "2/3", 0.6706]], "relaxed_in": "r²SCAN", "before_relaxation": {"source": "a calculated one from the Alexandria database", "space_group": "P-3m1", "cell": {"a": 5.696, "c": 7.228}, "sites": [["Pt", "1a", 0, 0, 0], ["Pt", "3e", 0.5, 0, 0], ["Ag", "6i", 0.167, 0.833, 0.3324], ["Au", "2d", "1/3", "2/3", 0.6708]]}}, "values": {"formation_energy_eV_per_atom": -0.066, "energy_above_hull_meV_per_atom": 14, "cohesive_energy_eV_per_atom": 3.96, "band_gap_eV": 0.0, "states_at_fermi_level_per_eV_per_atom": 0.35, "unenhanced_sommerfeld_coefficient_mJ_per_K2_per_mol_of_atoms": 0.82, "density_g_per_cm3": 15.37, "volume_Å3_per_atom": 16.4, "magnetic_order": "none", "formation_energy_with_spin_orbit_eV_per_atom": -0.059, "band_gap_with_spin_orbit_eV": 0.0, "states_at_fermi_level_with_spin_orbit_per_eV_per_atom": 0.36, "dimensions_of_bonding": 3, "is_polar": false, "nearest_neighbours_Å": {"Ag–Ag": 2.82, "Ag–Au": 2.83, "Pt–Pt": 2.83}, "neighbours": {"Pt1": "6 Pt at 2.83 Å and 6 Ag at 2.88 Å [cuboctahedron]", "Pt2": "6 Pt at 2.83 Å, 2 Au at 2.86 Å and 4 Ag at 2.87 Å [cuboctahedron]", "Ag": "6 Ag (2 at 2.82, 2 at 2.83 and 2 at 2.89 Å), 3 Au (2 at 2.83 and 1 at 2.90 Å) and 3 Pt (2 at 2.87 and 1 at 2.88 Å) [cuboctahedron]", "Au": "9 Ag (6 at 2.83 and 3 at 2.90 Å) and 3 Pt at 2.86 Å [cuboctahedron]"}, "lowest_mixture_of_other_formulas": [{"formula": "PtAg", "space_group": "R-3m", "share_of_atoms": 0.667, "formation_energy_eV_per_atom": -0.082, "structure_is_from": "the Materials Project"}, {"formula": "AgAu", "space_group": "P4/mmm", "share_of_atoms": 0.333, "formation_energy_eV_per_atom": -0.079, "structure_is_by_analogy": true}], "energy_above_that_mixture_meV_per_atom": 14}, "notes_on_the_results": {"notes": ["No lower state came from starting with parallel spins. The first, coarse run had moments, which died in the relaxation."]}, "run_times": {"relaxation_and_ground_state": ["The learned potential PET-MAD, first guess at the structure, which DFT may not use (12 atoms): 11 s on 4 vCPUs (Intel Xeon).", "r²SCAN single point, 5 runs (12 atoms): from 10 s (240 k-points, light settings) to 56 s (240 k-points, spin-polarised, light settings) on 4 vCPUs (Intel Xeon), summing to 2.0 min.", "r²SCAN relaxation, 2 runs (12 atoms, 243 k-points, spin-polarised, 5 steps): 12 to 20 s each on 16 vCPUs (Intel Xeon).", "r²SCAN single point with band energies (12 atoms, 288 k-points, bands at 131 k-points): 10 s on 16 vCPUs (Intel Xeon).", "r²SCAN single point with density of states (12 atoms, 100 k-points, 800-point k-mesh for the density of states): 11 s on 16 vCPUs (Intel Xeon).", "r²SCAN+SOC single point with density of states (12 atoms, 100 k-points, 800-point k-mesh for the density of states): 21 s on 16 vCPUs (Intel Xeon).", "Together these used 28 vCPU-minutes."]}}